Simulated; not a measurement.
{"formula": "RbPSe6", "space_group": "Pca2_1", "property": "the band gap in LAK, TASK, mTASK or HLE17, semilocal stand-ins for a hybrid", "method": {"name": "a meta-GGA made for gaps, starting from the crystal as relaxed in r²SCAN+rVV10", "program": "VASP 6.6.1", "settings": {"functional": "TASK"}, "run_in": "TASK", "in_general": "Each meta-GGA is self-consistent on the ground state's structure and magnetic order, without spin–orbit coupling. Against measured gaps, our mean signed errors for s–p semiconductors and for insulators over 4.5 eV were: TASK +0.1 and −0.5 eV, mTASK +0.4 and +0.5, LAK −0.2 and −2.4, HLE17 −0.3 and −1.7, and r²SCAN −0.6 and −2.5. All were low for oxides with empty d shells, and TASK averaged −0.7 in oxides and fluorides. VASP gives the levels, and our own scripts find the band edges. Any check in GPAW calls Libxc through a wrapper of our own for LAK and HLE17, and makes some of its PAW files afresh."}, "values": {"band_gap_in_TASK_in_eV": 2.51, "excess_of_the_least_direct_gap_over_the_band_gap_in_TASK_in_eV": 0.02}, "structure": {"cell": {"a": 11.792, "b": 6.852, "c": 11.414}, "sites": [["Rb", "4a", 0.1317, 0.185, 0], ["P", "4a", 0.1659, 0.7714, 0.3091], ["Se", "4a", 0.0833, 0.6735, 0.1348], ["Se", "4a", 0.1051, 0.2559, 0.6889], ["Se", "4a", 0.1246, 0.0749, 0.3384], ["Se", "4a", 0.1297, 0.9327, 0.6098], ["Se", "4a", 0.1354, 0.5629, 0.4477], ["Se", "4a", 0.1456, 0.7352, 0.7798]], "relaxed_in": "r²SCAN+rVV10", "starting_structure": "a measured one from the Crystallography Open Database"}, "notes_on_the_results": {"notes": ["Band gap in TASK, by VASP, on the structure that r²SCAN+rVV10 gave: 2.51 eV, indirect, from a point near k = (0.5, 0.07, 0.31) to a point near k = (0, 0.2, 0). The least direct gap is 2.53 eV, at a point near k = (0.5, 0.04, 0.23). Here k is in the reciprocal axes of the conventional cell.", "Band gap in r²SCAN+rVV10 itself, by our DFT code in the ground state: 2.11 eV, indirect, from a point near k = (0.5, 0.09, 0.27) to the zone-boundary point k = (0.5, 0, 0)."]}, "run_times": {"this_calculation": ["VASP, TASK ground state and band-edge search (32 atoms, 12 k-points): 40 min on 16 vCPUs (AMD EPYC)."]}}